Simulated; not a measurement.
{"formula": "C16H12", "space_group": "P2_1/c", "property": "refractive index and optical absorption", "method": {"name": "r²SCAN+rVV10 by independent particles, moved to HSE06's gap, without excitons, local fields, phonons or spin–orbit coupling", "program": "dft", "known_error": "In our tests on three crystals of molecules or rare-gas atoms the refractive index was 6 to 9% too high, partly because their relaxed cells are denser than the measured ones."}, "notes": ["Local fields, which are strong in a molecule or a molecular ion, would lower the index most along its bonds, and can halve the birefringence.", "The onsets rest on HSE06's gap, which is too narrow in such crystals, and leave out excitons, which lower a real edge and so take back much of that error, or reverse it. In our two tests, that gap lay 0.3 and 0.4 eV above the measured edge of absorption.", "Coordinates of k are in the reciprocal axes of the conventional cell.", "The remaining notes are on the crystal's structure and ground state.", "In a crystal of molecules, the gap in r²SCAN+rVV10 was typically 35 to 45% narrower than by G₀W₀ in our tests."], "values": {"refractive_index_at_long_wavelengths": 1.92, "electronic_permittivity": 3.75, "refractive_index_at_589_nm": 2.03, "refractive_index_at_589_nm_by_polarisation": {"at 5° from c": 1.73, "along b": 1.82, "nearly perpendicular to the bc plane": 2.54}, "birefringence_at_long_wavelengths": 0.593, "birefringence_at_589_nm": 0.805, "abbe_number": 9.6, "onset_of_direct_absorption_at_1_per_μm_eV": 3.51, "onset_above_band_gap_eV": 0.1, "onset_of_direct_absorption_at_10_per_μm_eV": 3.51, "direct_absorption_at_589_nm_per_μm": 0, "efficiency_of_an_ideal_solar_cell_0.5_μm_thick_by_direct_absorption_percent": 1.2}, "structure": {"cell": {"a": 12.077, "b": 5.077, "c": 8.672, "beta": 101.07}, "sites": [["C", "4e", 0.0506, 0.0414, 0.0371], ["C", "4e", 0.0902, 0.2615, 0.1576], ["C", "4e", 0.1682, 0.536, 0.5426], ["C", "4e", 0.2082, 0.1604, 0.153], ["C", "4e", 0.2399, 0.7104, 0.4868], ["C", "4e", 0.3212, 0.193, 0.2146], ["C", "4e", 0.3548, 0.6773, 0.5482], ["C", "4e", 0.3944, 0.0185, 0.1586], ["H", "4e", 0.0623, 0.241, 0.2696], ["H", "4e", 0.0725, 0.037, 0.615], ["H", "4e", 0.2112, 0.6361, 0.9017], ["H", "4e", 0.3524, 0.1579, 0.8016], ["H", "4e", 0.4152, 0.6924, 0.009], ["H", "4e", 0.4845, 0.0359, 0.2023]], "relaxed_in": "r²SCAN+rVV10", "starting_structure": "a measured one from the Crystallography Open Database"}, "ground_state": {"method": "r²SCAN+rVV10", "program": "dft", "energy_above_hull_meV_per_atom": 252, "magnetic_order": "none"}, "notes_on_the_results": {"notes": ["Every transition is moved up by 0.63 eV, which makes the least direct gap 3.51 eV, as in HSE06. The band gap in HSE06 is 3.42 eV, and without phonons nothing is absorbed between the two.", "The transition across r²SCAN+rVV10's least direct gap, at the zone-boundary point k = (0.5, 0, 0), is allowed: its Kane energy 2|p|²/m is 2.34 eV, as a mean over polarisations.", "Some polarisation reaches 1 per μm at 3.51 eV, but from 4.10 to 4.30 eV none does, and only at 4.36 eV do they all. The first polarisation lies nearly perpendicular to the bc plane and the last at 30° from c, 64° apart. In between, the strongest absorption falls back to 0.00 per μm, at 4.16 eV.", "Up to 11 eV, the mean ε₂, smoothed by 0.1 eV, has peaks of 11 at 3.7 eV, 1.5 at 4.7 eV, 5.2 at 5.9 eV and 0.98 at 7.8 eV.", "The mean indices, the absorption, its onsets and the efficiency are from n and k averaged over the three principal polarisations, whose permittivities are the eigenvalues of the complex tensor. The electronic permittivity is the mean of those eigenvalues in the static limit, and so needn't be the mean index squared.", "At photon energies where a polarisation has a negative ε₁ and an ε₂ under 0.05, it reflects light and hardly absorbs it, so its k counts as zero in the absorption, the onsets and the efficiency.", "The remaining notes are on the crystal's structure and ground state.", "Its volume ends 7% smaller than in the measured structure from which it began. The calculation leaves out thermal and zero-point expansion."]}, "run_times": {"this_property": ["HSE06 single point with band energies (56 atoms, 18 k-points, bands at 7 k-points): 27 s on 16 vCPUs (AMD EPYC).", "r²SCAN+rVV10 single point with independent-particle optics (56 atoms, 36 k-points, 18-point k-mesh for the optics, 206 bands, k·p interpolation between the k-points): 29 s on 16 vCPUs (AMD EPYC).", "r²SCAN+rVV10 single point with independent-particle optics (56 atoms, 36 k-points, 1 k-point for the optics, 77 empty bands): 22 s on 16 vCPUs (AMD EPYC).", "Together these used 21 vCPU-minutes."]}}